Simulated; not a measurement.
{"formula": "Bi3SbO7", "space_group": "P-1", "property": "Seebeck coefficient against doping and temperature", "of": {"carriers": "holes"}, "method": {"name": "Boltzmann equation at a constant relaxation time, on r²SCAN's bands with spin–orbit coupling", "program": "The DFT code and BoltzTraP2 26.3.1", "known_error": "In our only tests with gaps over 1 eV in r²SCAN, on three oxides and TiCoSb, whose gaps reach 2.2 eV, it fell short of all 14 measured coefficients, typically by a third."}, "notes": ["BoltzTraP2 interpolated the bands from 283 k-points that symmetry leaves distinct, and misses further points near the edges by about 1 meV.", "Each mass is that of one parabolic band with as many holes and the same conductivity or Seebeck coefficient.", "The values without an axis are for grains of all orientations side by side. In so low a symmetry the axes are the conductivity's principal ones, which are found anew at each doping and temperature.", "While one sign of carrier conducts, the coefficient depends on how the relaxation time changes with energy, and not on its length. The second set of values has scattering in proportion to the density of states, which in doped crystals missed measurements by more, nearly always falling short, and sometimes had the wrong sign.", "The highest power factor is sought among the dopings of 10¹⁷ to 10²¹ per cm³ that give the coefficient the carriers' own sign, and leave the Fermi level within 0.5 eV of the gap.", "Doping only moves the Fermi level in the static crystal's bands, which is crude at 10²¹ per cm³. Phonon drag and polarons are left out, and whether the crystal can be so doped or so heated isn't calculated.", "The remaining notes are on the crystal's structure and ground state.", "With spin–orbit coupling a gap in r²SCAN is usually too narrow, so it needn't be nearer the real one than the gap without."], "values": {"net_doping_per_cm3": [1e+18, 1e+19, 1e+20, 1e+21], "seebeck_coefficient_microvolt_per_K": {"300 K": [689, 491, 294, 106], "600 K": [748, 550, 351, 154], "900 K": [779, 581, 382, 184]}, "seebeck_coefficient_with_scattering_by_density_of_states_microvolt_per_K": {"300 K": [636, 438, 244, 72], "600 K": [723, 525, 328, 140], "900 K": [772, 573, 376, 184]}, "seebeck_coefficient_by_axis_microvolt_per_K": {"best conducting": {"300 K": [702, 504, 308, 121], "600 K": [757, 559, 360, 160], "900 K": [783, 584, 386, 185]}, "second": {"300 K": [682, 484, 286, 94], "600 K": [738, 540, 341, 144], "900 K": [770, 572, 374, 176]}, "third": {"300 K": [674, 475, 278, 90], "600 K": [742, 544, 346, 152], "900 K": [784, 585, 387, 192]}}, "conductivity_over_relaxation_time_1e18_per_ohm_m_s": {"300 K": [0.0083, 0.083, 0.81, 6.4], "600 K": [0.0054, 0.053, 0.53, 4.5], "900 K": [0.004, 0.04, 0.4, 3.5]}, "conductivity_over_relaxation_time_by_axis_1e18_per_ohm_m_s": {"best conducting": {"300 K": [0.011, 0.11, 1.1, 9.5], "600 K": [0.0078, 0.078, 0.77, 6.8], "900 K": [0.006, 0.06, 0.59, 5.4]}, "second": {"300 K": [0.0086, 0.086, 0.84, 6.2], "600 K": [0.0052, 0.051, 0.5, 4.2], "900 K": [0.0037, 0.037, 0.36, 3.2]}, "third": {"300 K": [0.0053, 0.053, 0.51, 3.5], "600 K": [0.0031, 0.031, 0.3, 2.5], "900 K": [0.0023, 0.023, 0.23, 2.0]}}, "fermi_level_below_the_valence_band_top_eV": {"300 K": [-0.15, -0.09, -0.03, 0.05], "600 K": [-0.36, -0.24, -0.12, 0.02], "900 K": [-0.58, -0.4, -0.22, -0.03]}, "conductivity_mass_in_electron_masses": {"300 K": [3.4, 3.4, 3.5, 4.4], "600 K": [5.3, 5.3, 5.4, 6.3], "900 K": [7.0, 7.0, 7.1, 8.0]}, "seebeck_mass_in_electron_masses": {"300 K": [4.5, 4.5, 4.5, 3.9], "600 K": [3.6, 3.6, 3.6, 3.2], "900 K": [3.0, 3.0, 3.0, 2.8]}, "highest_power_factor_over_relaxation_time_1e10_W_per_m_K2_s": {"300 K": 9.5, "600 K": 11, "900 K": 12}, "doping_at_that_power_factor_per_cm3": {"300 K": 4e+20, "600 K": 6e+20, "900 K": 9e+20}, "seebeck_coefficient_at_that_power_factor_microvolt_per_K": {"300 K": 182, "600 K": 193, "900 K": 193}, "gap_of_these_bands_eV": 2.59}, "structure": {"cell": {"a": 6.643, "b": 7.032, "c": 7.62, "alpha": 73.5, "beta": 89.24, "gamma": 75.84}, "sites": [["Bi", "2i", 0.2611, 0.543, 0.3678], ["Bi", "2i", 0.2647, 0.4962, 0.8777], ["Bi", "2i", 0.4883, 0.009, 0.2557], ["Sb", "1a", 0, 0, 0], ["Sb", "1b", 0, 0, 0.5], ["O", "2i", 0.0942, 0.9279, 0.2687], ["O", "2i", 0.1118, 0.7026, 0.6189], ["O", "2i", 0.1141, 0.7017, 0.0355], ["O", "2i", 0.2738, 0.0576, 0.524], ["O", "2i", 0.2741, 0.0499, 0.9424], ["O", "2i", 0.4703, 0.3775, 0.1839], ["O", "2i", 0.4722, 0.3381, 0.6371]], "relaxed_in": "r²SCAN", "starting_structure": "a measured one from the Crystallography Open Database"}, "ground_state": {"method": "r²SCAN", "program": "dft", "energy_above_hull_meV_per_atom": 0, "magnetic_order": "none"}, "notes_on_the_results": {"notes": ["The bands have a gap of 2.59 eV, against a gap of 2.84 eV without spin–orbit coupling.", "Within 0.3 eV of their top, the valence bands have maxima at a point near k = (−0.12, 0.23, 0.29) (2 valleys) and at the zone-boundary point k = (0, 0.5, 0.5) (one valley, 0.17 eV lower). Here k is in the reciprocal axes of the conventional cell. Valleys with a barrier of under 15 meV between them count as one.", "The remaining notes are on the crystal's structure and ground state.", "Without spin–orbit coupling, a wide gap in r²SCAN of an oxide of Bi is typically within about 10% of the measured edge of absorption."]}, "run_times": {"this_property": ["r²SCAN+SOC single point with band energies, 4 runs (22 atoms, 36 k-points): from 38 s (bands at 7 k-points) to 1.9 min (bands at 125 k-points) on 16 vCPUs (Intel Xeon), summing to 4.7 min.", "BoltzTraP2, band interpolation and Boltzmann transport (22 atoms, 13 bands, 283 irreducible k-points): 4 s on 4 vCPUs (AMD EPYC).", "BoltzTraP2, band interpolation and search for valleys (22 atoms, 13 bands, 283 irreducible k-points): 2 s on 4 vCPUs (AMD EPYC).", "Together these used 76 vCPU-minutes."]}}